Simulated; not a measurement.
{"formula": "C12H34Cl2N4O2P2Pt", "space_group": "P-1", "property": "band gap", "method": {"name": "HSE06, without phonons or spin–orbit coupling, but for the values that name the coupling", "program": "dft", "known_error": "In our tests on crystals of molecules or rare-gas atoms, HSE06's gap was 2 to 4.6 eV narrower than our G₀W₀'s and 3.8 narrower than one measured band gap, though 0.3 above one edge of absorption."}, "notes": ["If this gap lies between the filled and the empty d levels of Pt, excitations within that shell can absorb light far below it.", "HSE06's band edges were sought on its k-mesh, at points where the ground state's bands lie at or near their edges, and where its own levels pointed to a narrower gap. So a place that symmetry doesn't fix is usually taken from those bands, and is only rough.", "The change that spin–orbit coupling makes to the gap is from HSE06 made self-consistent with it.", "Coordinates of k are in the reciprocal axes of the conventional cell."], "structure": {"cell": {"a": 8.007, "b": 8.379, "c": 9.493, "alpha": 109.66, "beta": 107.46, "gamma": 105.07}, "sites": [["N", "2i", 0.3373, 0.3624, 0.1969], ["N", "2i", 0.3975, 0.1603, 0.0283], ["H", "2i", 0.0142, 0.2434, 0.652], ["H", "2i", -0.0053, 0.3643, 0.3373], ["H", "2i", 0.1639, 0.1363, 0.7245], ["H", "2i", 0.1333, 0.5729, 0.4348], ["H", "2i", 0.1666, 0.6627, 0.0646], ["H", "2i", 0.1697, 0.3439, 0.8669], ["H", "2i", 0.1866, 0.2064, 0.4431], ["H", "2i", 0.2833, 0.7475, 0.2832], ["H", "2i", 0.2634, 0.4082, 0.2616], ["H", "2i", 0.295, 0.0648, 0.5047], ["H", "2i", 0.3034, 0.683, 0.8666], ["H", "2i", 0.3791, 0.8712, 0.1852], ["H", "2i", 0.3601, 0.0486, 0.9205], ["H", "2i", 0.3921, 0.1939, 0.4105], ["H", "2i", 0.3692, 0.5297, 0.6437], ["H", "2i", 0.4312, 0.3997, 0.7497], ["H", "2i", 0.4477, 0.6172, 1.0008], ["Pt", "1a", 0, 0, 0], ["C", "2i", 0.0792, 0.2145, 0.7543], ["C", "2i", 0.2479, 0.7869, 0.1828], ["C", "2i", 0.2667, 0.1884, 0.0821], ["C", "2i", 0.2611, 0.117, 0.4132], ["C", "2i", 0.4373, 0.6661, 0.9061], ["C", "2i", 0.4609, 0.5389, 0.7605], ["P", "2i", 0.1066, 0.9222, 0.2123], ["O", "2i", 0.0921, 0.46, 0.3343], ["Cl", "2i", 0.2352, 0.8341, 0.6494]], "relaxed_in": "r²SCAN+rVV10", "starting_structure": "a measured one from the Crystallography Open Database"}, "values": {"band_gap_eV": 5.47, "gap_type": "indirect", "valence_top_at": "zone-boundary point k = (0.5, 0, −0.5)", "conduction_bottom_at": "near k = (−0.16, 0.22, 0.17)", "least_direct_gap_eV": 5.51, "least_direct_gap_at": "near k = (−0.3, 0.18, 0.28)", "band_gap_with_spin_orbit_eV": 5.38, "least_direct_gap_with_spin_orbit_eV": 5.41}, "ground_state": {"method": "r²SCAN+rVV10", "program": "dft", "energy_above_hull_meV_per_atom": 125, "band_gap_eV": 4.46, "band_gap_with_spin_orbit_eV": 4.37, "magnetic_order": "none"}, "notes_on_the_results": {"notes": ["The remaining notes are on the crystal's structure and ground state.", "Its volume ends 5% smaller than in the measured structure from which it began. The calculation leaves out thermal and zero-point expansion."]}, "run_times": {"this_property": ["HSE06 single point with band energies, 2 runs (57 atoms): 18 s (8 k-points, bands at 3 k-points) and 31 s (12 k-points, bands at 6 k-points) on 16 vCPUs (AMD EPYC).", "HSE06+SOC single point with band energies (57 atoms, 8 k-points, bands at 3 k-points): 2.1 min on 32 vCPUs (Intel Xeon).", "Together these used 81 vCPU-minutes."]}}